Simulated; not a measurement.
{"material": "amorphous SiO₂/largely crystalline HfO₂ with an oxide layer of 75% C and 25% Dy", "family": "dipole layers between amorphous silica and largely crystalline hafnia", "design": {"dopant": "Dy", "codopant": "C", "share": 75}, "added_cations_1e14_per_cm2": {"C": 5.44, "Dy": 1.81}, "method": "Learned potentials made this structure. NEP89 quenched the two films, and PET-MAD relaxed them, and then, with every mass set to 25 u, melted the middle of the stack at 5000 K, held it at 3200 K for 4.5 ps, cooled it to 1400 K in 9 ps and then to 100 K, and relaxed it. r²SCAN in our DFT code at 500 eV (PAW, Γ point, dipole correction) then relaxed it for up to 12 steps, towards 0.12 eV/Å. Atoms tagged 0 stayed where the potentials put them, and those tagged 2 moved as one body. The undoped stacks' and crystalline oxides' values were calculated beforehand in our DFT code, with the same PAW files. A threshold shift is the vacuum step of a blank, which is the same stack with a layer of HfO₂, less this stack's. The learned potential is poor for open 4f shells, so it melted Y in place of Dy, and only the DFT relaxation tells the two apart. There Dy is trivalent, with its 4f electrons held in the core, so their levels are left out of the gap. In trials with C alone, no chain of bonds joined the silica to the hafnia in 12 of 16 cells. The shift of such a cell is that of two separate faces with the oxide between them, and not of a bonded gate stack. About half of the carbon was free CO₂.", "check_against_measurements": "This method missed its check: for six elements, differences between mean shifts were 0.32 V off, where 0.25 was allowed and predicting no change gives 0.44. That supports a large change's direction, and not its size. The other quantities are unchecked. No measured shift was compared for C. Measured with Dy alone, in other stacks: about −0.25 V from a 1 nm cap, of which an unknown share reached the interface (Van Elshocht et al., Journal of Vacuum Science and Technology B 27, 209, 2009).", "limits": "There is no silicon channel, gate metal or fixed charge, and the layer was put at the interface by hand. The potentials have no explicit long-range electrostatics. PET-MAD's energies favour large dipoles more than r²SCAN's do, so it probably exaggerates differences between layers. The slab's free faces can set its gap. The melt's height is fixed by an assumed volume for each oxide, which the added thickness mostly repeats.", "note": "This is one small glass. Its step scatters from glass to glass by 0.6 to 1.2 V, depending on the layer, so only the mean of many is a prediction. A state's shares are as our DFT code divides it among the atoms, and another division would give other shares.", "caution": "Some of these results are doubtful; see the notes after them.", "zero_of_the_shifts": "The blank only adds HfO₂ to HfO₂, which should shift nothing, yet its vacuum step lies 0.26 ± 0.05 V from that of the stack with no layer, for an unknown cause. So the zero of these shifts is unsure by about that much, and those from the blank were mostly more negative than the measured ones.", "r2SCAN": {"vacuum_step_hafnia_less_silica_eV": -0.911, "slab_gap_eV": 4.546, "highest_filled_state_shares": {"O": 0.96, "Si": 0.0, "Hf": 0.02, "C": 0.01, "Dy": 0.01}, "lowest_empty_state_shares": {"O": 0.4, "Si": 0.0, "Hf": 0.59, "C": 0.0, "Dy": 0.0}, "threshold_shift_V": -0.472, "largest_force_left_eV_per_angstrom": 0.505, "dopants": {"C": {"effective_coordination_number": 2.46, "oxygen_bond_angstrom": 1.223, "share_of_its_oxygens_on_Si": 0.0, "share_of_its_oxygens_on_Hf": 0.33}, "Dy": {"effective_coordination_number": 5.49, "oxygen_bond_angstrom": 2.272, "share_of_its_oxygens_on_Si": 0.23, "share_of_its_oxygens_on_Hf": 0.31}}, "Si_O_Si_bridges": 47, "oxygens_on_one_Si": 2, "O_O_bonds": 0}, "structure_from_the_learned_potentials": {"cell_angstrom": [10.5, 10.5, 30.0], "elements": "O O O O O O O O Si O Si O O O Si O Si O O Si O Si O O Si Si Si O O O Si O O O Si O Si O O O Si O O O O O O O O Si Si Si Si O Si O O O O Si O O Si O Si O Si O O O Si Si Hf O O Hf Hf O O O O Hf O O O O O Hf O Hf O O O O Hf O O Hf O Hf O Hf O O O O O O Hf O O O O Hf Hf Hf O Hf O O Hf O O O Hf O Hf O O O Hf Hf O O Hf O Hf O O O Hf O Hf O O C Dy O C O O C O O O C C O O O O O O O Dy O C", "tags": "00101010110110110010100000011110010101010110100010100010111100111010101121212222121221211112112121121212221122221211212211212212212211211112121111111111111111111111111", "positions_angstrom": [[5.346, 7.885, 5.507], [6.791, 5.822, 5.908], [5.876, 0.209, 9.969], [0.037, 2.566, 6.723], [6.464, 6.526, 12.034], [3.437, 4.273, 8.142], [8.794, 5.411, 12.102], [1.665, 0.792, 5.755], [3.606, 8.947, 11.108], [7.349, 2.17, 10.386], [1.586, 2.216, 6.517], [7.301, 5.021, 9.966], [0.038, 8.921, 10.692], [2.336, 8.826, 7.253], [7.376, 0.736, 9.553], [1.893, 3.193, 10.158], [7.77, 0.373, 6.356], [4.191, 5.452, 5.883], [6.712, 3.861, 12.302], [1.474, 7.513, 7.73], [5.17, 1.797, 11.955], [8.383, 5.905, 6.177], [7.542, 0.557, 7.951], [5.347, 9.317, 7.703], [9.937, 8.491, 5.967], [5.214, 8.133, 8.818], [2.143, 9.734, 5.892], [0.224, 3.681, 11.991], [4.841, 8.59, 12.066], [3.857, 8.314, 9.644], [9.919, 10.345, 11.157], [5.153, 6.782, 7.903], [8.458, 3.424, 8.042], [2.196, 2.099, 12.625], [2.932, 2.97, 8.957], [3.445, 0.056, 10.941], [5.375, 6.476, 6.306], [7.304, 9.075, 12.429], [8.534, 5.994, 7.802], [2.283, 8.27, 11.692], [9.028, 3.075, 6.544], [7.48, 1.286, 12.924], [9.9, 4.853, 9.759], [8.937, 9.77, 6.056], [0.608, 6.35, 11.573], [9.098, 7.178, 5.43], [3.725, 9.862, 5.451], [1.899, 6.135, 6.95], [8.604, 10.441, 10.215], [8.52, 4.809, 8.912], [6.317, 8.091, 11.611], [2.922, 4.879, 6.711], [5.168, 9.394, 6.075], [10.449, 7.977, 7.421], [8.015, 10.278, 13.313], [0.84, 8.941, 5.188], [6.402, 8.081, 9.957], [0.357, 1.154, 10.932], [9.547, 10.263, 12.737], [1.19, 2.466, 11.451], [6.382, 10.398, 5.642], [2.355, 1.893, 7.903], [1.064, 7.688, 10.794], [4.248, 2.251, 9.566], [6.734, 2.292, 11.916], [8.192, 1.866, 5.848], [4.642, 1.085, 10.59], [2.261, 3.598, 5.919], [1.51, 7.228, 9.312], [8.988, 4.465, 5.692], [10.17, 5.055, 11.348], [7.279, 5.21, 11.592], [3.962, 2.404, 24.387], [9.637, 6.03, 19.14], [2.673, 4.157, 24.757], [0.295, 7.678, 19.591], [1.297, 4.156, 23.287], [0.175, 9.406, 22.99], [7.954, 5.899, 22.796], [7.949, 9.401, 22.796], [6.815, 4.225, 21.13], [3.959, 9.404, 24.388], [9.621, 9.348, 19.018], [5.428, 5.905, 22.989], [5.113, 7.654, 24.808], [1.556, 4.227, 21.117], [2.701, 9.404, 22.804], [8.185, 5.888, 20.614], [6.998, 9.611, 18.925], [0.385, 4.342, 19.364], [1.559, 2.243, 16.221], [7.919, 7.653, 24.748], [4.938, 2.221, 15.599], [4.366, 5.939, 19.097], [1.296, 7.657, 23.289], [6.773, 2.417, 19.398], [2.668, 0.654, 24.759], [3.02, 9.402, 20.704], [4.475, 9.355, 19.157], [3.965, 5.904, 24.385], [6.803, 0.565, 21.129], [6.548, 4.155, 23.282], [4.078, 4.137, 20.864], [10.36, 7.657, 24.812], [5.115, 4.154, 24.81], [2.671, 7.657, 24.76], [1.613, 5.977, 19.14], [4.104, 7.619, 20.984], [9.208, 9.404, 24.38], [2.705, 5.908, 22.804], [0.177, 2.406, 22.991], [5.424, 9.406, 22.992], [9.385, 0.669, 20.811], [9.209, 2.405, 24.38], [5.49, 7.591, 19.525], [0.42, 0.516, 19.356], [5.111, 0.655, 24.812], [2.888, 2.397, 20.653], [7.918, 0.657, 24.745], [10.358, 0.655, 24.809], [5.509, 0.704, 19.451], [1.639, 9.322, 19.234], [7.92, 4.157, 24.758], [6.805, 7.722, 21.058], [6.541, 0.656, 23.28], [7.951, 2.413, 22.797], [5.532, 4.118, 19.388], [0.18, 5.907, 22.996], [10.362, 4.153, 24.811], [1.581, 0.609, 21.102], [1.294, 0.656, 23.287], [9.209, 5.903, 24.383], [9.331, 4.015, 20.617], [9.317, 7.703, 20.974], [6.543, 7.656, 23.279], [1.561, 7.621, 21.173], [2.976, 5.878, 20.674], [6.83, 5.921, 19.145], [5.688, 3.461, 17.271], [2.703, 2.402, 22.805], [8.213, 9.44, 20.611], [5.425, 2.406, 22.991], [8.184, 2.342, 20.733], [4.246, 2.356, 19.132], [7.901, 10.072, 14.898], [5.538, 2.33, 16.716], [8.046, 0.023, 16.983], [10.206, 4.727, 14.89], [8.535, 7.537, 15.629], [9.851, 3.655, 17.651], [4.08, 0.654, 20.937], [9.279, 2.538, 17.509], [8.762, 8.091, 16.638], [0.635, 0.446, 17.204], [5.991, 1.186, 17.262], [1.424, 0.965, 16.328], [1.962, 7.865, 14.646], [1.972, 4.368, 14.566], [8.772, 2.107, 16.452], [8.293, 6.961, 14.668], [0.806, 7.737, 14.649], [1.32, 2.433, 19.281], [9.187, 1.732, 18.588], [2.098, 0.231, 15.516], [3.01, 2.038, 14.541], [3.115, 7.946, 14.656], [0.824, 4.533, 14.731]]}, "structure_after_r2SCAN": {"cell_angstrom": [10.5, 10.5, 30.0], "elements": "O O O O O O O O Si O Si O O O Si O Si O O Si O Si O O Si Si Si O O O Si O O O Si O Si O O O Si O O O O O O O O Si Si Si Si O Si O O O O Si O O Si O Si O Si O O O Si Si Hf O O Hf Hf O O O O Hf O O O O O Hf O Hf O O O O Hf O O Hf O Hf O Hf O O O O O O Hf O O O O Hf Hf Hf O Hf O O Hf O O O Hf O Hf O O O Hf Hf O O Hf O Hf O O O Hf O Hf O O C Dy O C O O C O O O C C O O O O O O O Dy O C", "tags": "00101010110110110010100000011110010101010110100010100010111100111010101121212222121221211112112121121212221122221211212211212212212211211112121111111111111111111111111", "positions_angstrom": [[5.346, 7.885, 5.507], [6.791, 5.822, 5.908], [5.896, 0.21, 9.982], [0.037, 2.566, 6.723], [6.445, 6.48, 12.016], [3.437, 4.273, 8.142], [8.801, 5.418, 12.1], [1.665, 0.792, 5.755], [3.64, 8.918, 11.144], [7.364, 2.159, 10.369], [1.586, 2.216, 6.517], [7.3, 4.993, 9.968], [0.154, 8.949, 10.544], [2.336, 8.826, 7.253], [7.398, 0.726, 9.545], [1.833, 3.297, 10.063], [7.77, 0.373, 6.356], [4.191, 5.452, 5.883], [6.764, 3.818, 12.306], [1.474, 7.513, 7.73], [5.219, 1.764, 11.995], [8.383, 5.905, 6.177], [7.542, 0.557, 7.951], [5.347, 9.317, 7.703], [9.937, 8.491, 5.967], [5.214, 8.133, 8.818], [2.143, 9.734, 5.892], [0.219, 3.677, 11.963], [4.894, 8.57, 12.085], [3.875, 8.33, 9.661], [10.018, 10.355, 11.025], [5.153, 6.782, 7.903], [8.458, 3.424, 8.042], [2.337, 2.167, 12.406], [2.932, 2.97, 8.957], [3.493, 0.029, 11.011], [5.375, 6.476, 6.306], [7.405, 9.009, 12.329], [8.534, 5.994, 7.802], [2.32, 8.224, 11.706], [9.028, 3.075, 6.544], [7.57, 1.202, 12.847], [9.894, 4.874, 9.757], [8.937, 9.77, 6.056], [0.604, 6.367, 11.56], [9.098, 7.178, 5.43], [3.725, 9.862, 5.451], [1.899, 6.135, 6.95], [8.653, 10.439, 10.156], [8.52, 4.809, 8.912], [6.352, 8.046, 11.587], [2.922, 4.879, 6.711], [5.168, 9.394, 6.075], [10.449, 7.977, 7.421], [8.162, 10.198, 13.185], [0.84, 8.941, 5.188], [6.414, 8.063, 9.938], [0.406, 1.192, 10.812], [9.678, 10.223, 12.598], [1.204, 2.516, 11.36], [6.382, 10.398, 5.642], [2.355, 1.893, 7.903], [1.113, 7.675, 10.768], [4.216, 2.25, 9.634], [6.811, 2.257, 11.915], [8.192, 1.866, 5.848], [4.658, 1.067, 10.61], [2.261, 3.598, 5.919], [1.566, 7.187, 9.298], [8.988, 4.465, 5.692], [10.176, 5.064, 11.347], [7.297, 5.18, 11.593], [4.512, 2.689, 23.771], [10.156, 6.297, 18.522], [3.222, 4.442, 24.141], [0.808, 7.96, 18.91], [1.846, 4.441, 22.671], [0.724, 9.691, 22.374], [8.504, 6.184, 22.18], [8.498, 9.686, 22.18], [7.359, 4.52, 20.519], [4.508, 9.689, 23.772], [10.091, 9.674, 18.37], [5.977, 6.19, 22.373], [5.662, 7.939, 24.192], [2.09, 4.511, 20.488], [3.25, 9.689, 22.188], [8.712, 6.167, 19.994], [7.477, 9.864, 18.403], [0.9, 4.618, 18.742], [2.165, 2.391, 15.657], [8.468, 7.938, 24.132], [5.526, 2.357, 15.048], [4.885, 6.244, 18.478], [1.845, 7.942, 22.673], [7.267, 2.706, 18.84], [3.217, 0.939, 24.143], [3.538, 9.688, 20.092], [4.969, 9.643, 18.56], [4.514, 6.189, 23.769], [7.344, 0.854, 20.533], [7.097, 4.441, 22.666], [4.616, 4.425, 20.238], [10.909, 7.942, 24.196], [5.664, 4.44, 24.194], [3.22, 7.942, 24.144], [2.143, 6.242, 18.504], [4.644, 7.907, 20.382], [9.757, 9.689, 23.764], [3.254, 6.193, 22.188], [0.726, 2.692, 22.375], [5.973, 9.691, 22.376], [9.926, 0.937, 20.244], [9.758, 2.69, 23.764], [6.016, 7.889, 18.919], [0.926, 0.828, 18.785], [5.66, 0.94, 24.196], [3.413, 2.689, 20.035], [8.467, 0.942, 24.129], [10.907, 0.94, 24.193], [6.018, 0.987, 18.872], [2.142, 9.644, 18.625], [8.47, 4.443, 24.142], [7.35, 7.988, 20.45], [7.09, 0.941, 22.664], [8.5, 2.698, 22.181], [6.062, 4.405, 18.771], [0.729, 6.192, 22.38], [10.911, 4.439, 24.195], [2.116, 0.907, 20.496], [1.843, 0.941, 22.671], [9.758, 6.188, 23.767], [9.868, 4.295, 20.008], [9.866, 7.993, 20.32], [7.092, 7.941, 22.663], [2.09, 7.905, 20.517], [3.504, 6.172, 20.048], [7.349, 6.184, 18.535], [6.249, 3.678, 16.672], [3.252, 2.687, 22.189], [8.742, 9.715, 20.041], [5.974, 2.691, 22.375], [8.715, 2.626, 20.126], [4.744, 2.629, 18.509], [8.158, 9.945, 14.743], [6.119, 2.522, 16.163], [8.675, 0.178, 16.655], [11.603, 5.267, 14.582], [8.539, 7.348, 15.617], [10.322, 3.92, 17.039], [4.602, 0.946, 20.347], [9.754, 2.798, 16.93], [8.764, 7.998, 16.563], [1.01, 0.706, 16.609], [6.566, 1.41, 16.756], [1.885, 1.142, 15.766], [2.621, 8.144, 16.2], [3.198, 4.414, 14.05], [9.245, 2.308, 15.906], [8.304, 6.691, 14.702], [1.47, 8.04, 16.414], [1.836, 2.711, 18.656], [9.68, 2.032, 18.055], [2.519, 0.321, 15.007], [3.636, 1.99, 14.013], [3.757, 8.177, 16.01], [2.132, 4.827, 14.317]]}, "notes_on_the_results": {"known_limit": "Where our DFT code holds a lanthanide's 4f shell in the core, it uses pslibrary's PAW files with an added f projector. That projector was set by agreement with VASP, so a repeat in VASP isn't wholly independent. "}, "run_times": ["melt and quench of 2 cells with the learned potential PET-MAD, 64 runs (167 atoms): 2,157 to 5,094 s each on 4 vCPUs (AMD EPYC, Intel Xeon).", "r²SCAN relaxation in our DFT code, 122 runs (167 atoms): 182 to 1,385 s each on 16 vCPUs (AMD EPYC, Intel Xeon).", "HSE06 single point in our DFT code, 4 runs (167 atoms): 470 to 719 s each on 16 vCPUs (AMD EPYC).", "r²SCAN relaxation in our DFT code (167 atoms): 643 s on 16 vCPUs (AMD EPYC)."]}